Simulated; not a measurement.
{"formula": "Al2TeSe2", "space_group": "I4_1md", "property": "phonon spectrum", "method": {"name": "harmonic phonons by finite displacements in r²SCAN+rVV10", "program": "The DFT code for the forces and phonopy 4.13 for the interpolation, with our own scripts for the force constants and sums", "known_error": "In our tests of r²SCAN on insulators without moments, the highest optical frequency at Γ, without any longitudinal shift, was typically 1.3% from the measured one (91 crystals) and the entropy at 298 K 1.2% (62), with nine in ten within about 6 and 4%, but one soft polar mode was 30% too low."}, "notes": ["The force constants are from frozen waves at 4 distinct wavevectors, on a superlattice that is at least 14 Å across.", "The LO–TO splitting is from Born charges and ε∞ found by perturbation theory with r²SCAN.", "The optical frequencies at Γ are without the shift of the longitudinal modes.", "The sums over the modes are given whether or not the crystal survives to each temperature, and leave out anharmonicity and thermal expansion.", "An instability between the calculated wavevectors could be missed, as could a weak one to a uniform strain.", "The Debye temperature is that of a Debye spectrum with the same mean frequency, and can lie far from the usual one, which rests on the sound waves.", "The dispersion's lines are in the reciprocal axes of the conventional cell, and run from Γ up to the wave that doubles the primitive cell. A point with * is interpolated, which is least sure for the lowest branches, and can make a real mode imaginary. At ζ = 0 the longitudinal modes have their shift for that direction.", "Wavevectors q are in the reciprocal axes of the conventional cell.", "The values leave out spin–orbit coupling.", "The remaining notes are on the crystal's structure and ground state.", "The gap in r²SCAN+rVV10 is typically 20 to 30% too narrow, by our tests.", "With spin–orbit coupling a gap in r²SCAN+rVV10 is usually too narrow, so it needn't be nearer the real one than the gap without."], "structure": {"cell": {"a": 7.27, "c": 10.669}, "sites": [["Al", "8b", 0, 0.2213, 0], ["Te", "4a", 0, 0, 0.6017], ["Se", "8b", 0, 0.25, 0.2249]], "relaxed_in": "r²SCAN+rVV10", "starting_structure": "a calculated one, made by putting other elements into a structure from the Materials Project or the Crystallography Open Database and relaxing it with the learned potential PET-OMat"}, "values": {"has_imaginary_modes": false, "highest_frequency_cm-1": 443, "optical_frequencies_at_gamma_cm-1": [52, 52, 65, 75, 75, 76, 93, 93, 117, 119, 158, 175, 175, 177, 213, 272, 274, 294, 294, 315, 334, 334, 380, 380, 382, 387, 435], "highest_longitudinal_frequency_at_gamma_cm-1": 443, "frequencies_at_zone_boundary_cm-1": {"q = (1/2, 0, 1/2)": [33, 41, 44, 47, 59, 68, 80, 84, 86, 105, 114, 115, 136, 148, 158, 169, 181, 203, 270, 273, 297, 306, 326, 336, 360, 365, 373, 385, 392, 426], "q = (1/2, 1/2, 0)": [37, 37, 51, 51, 69, 69, 83, 83, 105, 105, 119, 119, 133, 133, 159, 159, 191, 191, 272, 272, 304, 304, 334, 334, 363, 363, 379, 379, 407, 407], "q = (0, 0, 1)": [38, 38, 50, 50, 66, 66, 74, 74, 101, 101, 123, 123, 152, 152, 163, 163, 190, 190, 270, 270, 300, 300, 333, 333, 361, 361, 368, 368, 406, 406]}, "dispersion_cm-1": {"(ζ, 0, 0)": {"ζ = 0": [0, 0, 0, 52, 53, 65, 75, 76, 76, 93, 94, 117, 119, 158, 175, 175, 177, 213, 272, 274, 294, 315, 323, 334, 342, 380, 382, 387, 395, 435], "ζ = 1/2*": [36, 42, 44, 46, 63, 73, 82, 85, 88, 98, 112, 116, 127, 153, 157, 169, 182, 204, 270, 273, 297, 307, 329, 336, 354, 367, 374, 381, 406, 417], "ζ = 1": [38, 38, 50, 50, 66, 66, 74, 74, 101, 101, 123, 123, 152, 152, 163, 163, 190, 190, 270, 270, 300, 300, 333, 333, 361, 361, 368, 368, 406, 406]}, "(ζ, ζ, 0)": {"ζ = 0": [0, 0, 0, 52, 53, 65, 75, 76, 76, 93, 94, 117, 119, 158, 175, 175, 177, 213, 272, 274, 294, 315, 323, 334, 342, 380, 382, 387, 395, 435], "ζ = 1/4*": [29, 36, 41, 52, 61, 69, 73, 81, 89, 101, 102, 114, 124, 153, 161, 169, 183, 207, 271, 274, 298, 310, 326, 337, 349, 372, 382, 387, 395, 425], "ζ = 1/2": [37, 37, 51, 51, 69, 69, 83, 83, 105, 105, 119, 119, 133, 133, 159, 159, 191, 191, 272, 272, 304, 304, 334, 334, 363, 363, 379, 379, 407, 407]}, "(0, 0, ζ)": {"ζ = 0": [0, 0, 0, 52, 52, 65, 75, 75, 76, 93, 93, 117, 120, 158, 175, 175, 177, 213, 272, 274, 294, 294, 334, 334, 347, 380, 380, 382, 387, 443], "ζ = 1/2*": [26, 26, 48, 52, 52, 71, 73, 73, 78, 108, 108, 114, 134, 158, 170, 170, 178, 207, 270, 273, 297, 297, 333, 333, 352, 371, 371, 381, 389, 431], "ζ = 1": [38, 38, 50, 50, 66, 66, 74, 74, 101, 101, 123, 123, 152, 152, 163, 163, 190, 190, 270, 270, 300, 300, 333, 333, 361, 361, 368, 368, 406, 406]}}, "density_of_states": {"bin_width_cm-1": 25, "percent_of_modes": [0, 10, 10, 10, 10, 4, 9, 5, 2, 0, 7, 2, 4, 7, 8, 7, 3, 1]}, "mean_frequency_cm-1": 199, "mean_frequency_by_element_cm-1": {"Al": 301, "Te": 89, "Se": 153}, "debye_temperature_of_the_mean_frequency_K": 383, "widest_gap_cm-1": 57, "branch_groups": [{"branches": 18, "range_cm-1": [0, 213], "kinetic_energy_percent": {"Se": 56, "Te": 32, "Al": 12}}, {"branches": 2, "range_cm-1": [270, 274], "kinetic_energy_percent": {"Al": 78, "Se": 21}}, {"branches": 2, "range_cm-1": [294, 315], "kinetic_energy_percent": {"Al": 76, "Se": 23}}, {"branches": 8, "range_cm-1": [323, 443], "kinetic_energy_percent": {"Al": 85, "Se": 13}}], "zero_point_energy_meV_per_atom": 37.1, "vibrational_free_energy_meV_per_atom": {"50 K": 36, "100 K": 31, "200 K": 11, "298 K": -19, "600 K": -152, "1000 K": -388}, "vibrational_entropy_J_per_K_mol_atoms": {"50 K": 5.4, "100 K": 13.0, "200 K": 25.0, "298 K": 33.6, "600 K": 50.1, "1000 K": 62.6}, "isochoric_heat_capacity_J_per_K_mol_atoms": {"50 K": 8.0, "100 K": 14.1, "200 K": 20.3, "298 K": 22.6, "600 K": 24.3, "1000 K": 24.7}, "isochoric_specific_heat_at_298_K_J_per_g_K": 0.332, "mean_on_site_force_constant_N_per_m": {"Al": 162, "Te": 98, "Se": 146}, "rms_displacement_along_one_axis_at_298_K_Å": {"Al": 0.113, "Te": 0.14, "Se": 0.11}, "rms_displacement_along_one_axis_at_0_K_Å": {"Al": 0.054, "Te": 0.047, "Se": 0.045}, "rms_displacement_by_axis_at_298_K_Å": {"Al": {"c": 0.114, "perpendicular to c": 0.113}, "Te": {"c": 0.122, "perpendicular to c": 0.148}, "Se": {"c": 0.11, "perpendicular to c": 0.11}}}, "ground_state": {"method": "r²SCAN+rVV10", "program": "dft", "energy_above_hull_meV_per_atom": 0, "magnetic_order": "none"}, "notes_on_the_results": {"notes": ["The zone's boundary is listed only where a wave doubles the cell. The softest mode there has 53% of its kinetic energy on Te, 35% on Se and 11% on Al, and moves the atoms mostly perpendicular to c. Te moves furthest."]}, "run_times": {"this_property": ["r²SCAN+rVV10 single point, 11 runs (10 atoms, 4×4×4 k-mesh): 21 to 50 s each on 4 vCPUs (AMD EPYC), summing to 6.4 min.", "r²SCAN+rVV10 single point, 31 runs (20 atoms, 32 k-points): 12 to 18 s each on 16 vCPUs (AMD EPYC), summing to 7.8 min.", "r²SCAN DFPT permittivity and Born charges with their ground state (10 atoms, 75 k-points, further k-points of its own for the field's response): 16 s on 16 vCPUs (AMD EPYC).", "phonopy, phonon spectrum and thermal properties from given force constants (10 atoms): 3 s on 4 vCPUs (AMD EPYC).", "phonopy, phonon density of states from given force constants (10 atoms): 2 s on 4 vCPUs (AMD EPYC).", "phonopy, phonon dispersion from given force constants (10 atoms): 1 s on 4 vCPUs (AMD EPYC).", "Together these used 2.6 vCPU-hours."]}}